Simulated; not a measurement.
{"material": "amorphous Si₃₅Ge₂₉Se₃₆", "family": "infrared chalcogenide glasses", "design": {"base": "Ge", "second": "Se", "second_percent": 36, "third": "Si", "third_percent": 35, "fourth": null, "fourth_percent": 0}, "nominal_atomic_percent": {"Ge": 29.0, "Se": 36.0, "Si": 35.0}, "method": "One cell of this glass, which learned potentials quenched from the melt and DFT then relaxed. One cell's values scatter about the glass's. The melts were cooled under a load, which was chosen to bring six trial glasses near their measured densities. So fast a quench leaves more disorder than a real glass has, and the composition may really crystallise or unmix. VASP then calculated the cells in r²SCAN+rVV10 at one k-point, without spin. A cell counts as relaxed if no force is over 0.15 eV/Å. A learned potential proposes how the ions follow a strain or a field, and directions in which it slides are pinned. That can leave one cell's modulus a fifth too high. The moduli are Voigt's averages, an upper bound. Neighbours are counted within 0.4 Å of the sum of their covalent radii but not across four-membered rings, and their means are over the atoms. The mean bond length averages each kind of bond's median. The formation energy is from the elements' crystals and molecules, whose runs had their own cutoff and k-meshes, with no correction. The electrons' responses are plain r²SCAN's. The spectrum is of independent electrons on a finer mesh, with the empty bands raised by HSE06's shift. Tauc's line is fitted where α is 100,000 to 400,000 per cm. The index is at 1550 nm, from that spectrum alone. The index leaves out the defects' absorption, below the Tauc gap or under 0.25 eV in r²SCAN. A nearly gapless cell's index can be a fifth from the others'.", "check_against_measurements": {"summary": "Against measurements on chalcogenide films and glasses, this method's mean error, and its root-mean-square error in a change, were: density 3% low and 4% (32 cases, and 1 with no value); Young's modulus 14% low and 20% (32 cases); index 7% high and 11% (18 cases); dielectric constant κ 4% high and 24% (8 cases, and 2 with no value); Tauc gap 22% low and 29% (27 cases). Over amorphous materials of all sorts, they were 1% high and 2% for 50 bond lengths, and 1% high and 13% for 53 coordination numbers. Between like materials the Tauc gap did no better than predicting no change. There were too few cases to judge dielectric constant κ. No formation energy or thermal conductivity was compared.", "properties": {"density": {"bar": "met", "least_change_taken_as_resolved": "10%"}, "Young's modulus": {"bar": "missed, with an error in a change of 20%, against a bar of 13% and 44% for predicting no change", "least_change_taken_as_resolved": "22%"}, "refractive index": {"bar": "missed, with an error in a change of 11%, against a bar of 3.5% and 22% for predicting no change", "least_change_taken_as_resolved": "13%"}, "mean bond length": {"bar": "missed, with an error in a change of 2.7% among films, against a bar of 2% and 22% for predicting no change", "least_change_taken_as_resolved": "4%"}, "mean coordination number": {"bar": "missed, with an error in a change of 13% (15% among films), against a bar of 10% and 69% for predicting no change", "least_change_taken_as_resolved": "17%"}}, "failed": {"Tauc gap, between like materials": "an error in a change of 29%, against a bar of 9% and 24% for predicting no change"}}, "atoms_in_the_cell": {"Ge": 29, "Se": 36, "Si": 35}, "density_g_per_cm3": 3.999, "youngs_modulus_gpa": 51.149, "mean_coordination": 3.28, "mean_bond_length_angstrom": 2.386, "formation_energy_ev_per_atom": -0.093, "bulk_modulus_gpa": 33.075, "shear_modulus_gpa": 20.587, "failures": [], "structure_from_the_learned_potential": {"cubic_cell_side_angstrom": 13.517, "positions_angstrom": {"Ge": [[7.209, 5.056, 12.743], [5.562, 11.992, 3.609], [0.76, 9.336, 1.535], [4.292, 3.624, 4.935], [5.004, 0.015, 9.75], [6.17, 13.224, 1.286], [4.274, 6.485, 6.839], [3.492, 12.705, 11.588], [6.07, 7.156, 12.338], [2.963, 1.031, 8.829], [4.127, 8.137, 8.649], [1.978, 3.137, 11.361], [4.574, 7.952, 4.813], [5.809, 10.049, 5.424], [2.292, 4.967, 7.505], [4.714, 10.312, 7.63], [3.968, 0.427, 0.127], [1.795, 8.556, 9.169], [3.15, 12.542, 3.622], [6.205, 11.484, 9.09], [3.786, 10.349, 12.153], [1.398, 13.256, 10.401], [5.033, 4.36, 9.89], [2.092, 13.413, 1.64], [5.818, 3.202, 11.902], [6.71, 1.064, 11.105], [8.562, 4.389, 3.191], [7.051, 12.592, 12.552], [6.13, 10.637, 11.372]], "Se": [[9.193, 13.42, 6.525], [7.837, 9.682, 1.626], [13.375, 9.011, 12.546], [12.087, 9.469, 2.793], [13.057, 5.161, 13.38], [12.598, 5.816, 3.159], [5.891, 4.586, 2.878], [10.724, 5.138, 6.539], [10.433, 0.677, 11.11], [8.03, 8.202, 9.446], [9.24, 7.052, 4.011], [2.339, 8.69, 4.137], [7.712, 1.608, 1.664], [13.202, 7.74, 6.442], [11.461, 2.491, 4.099], [7.383, 2.737, 6.937], [1.234, 2.073, 2.21], [0.219, 11.967, 0.91], [3.763, 2.882, 13.194], [11.25, 2.075, 0.69], [11.25, 6.862, 10.42], [8.653, 4.232, 10.12], [2.869, 6.314, 0.653], [12.562, 13.468, 8.251], [6.688, 6.106, 6.981], [10.224, 10.852, 9.071], [2.338, 4.667, 3.866], [10.645, 10.905, 12.761], [12.461, 3.288, 9.391], [5.997, 0.2, 5.242], [11.571, 10.745, 5.756], [10.178, 12.492, 2.819], [4.088, 9.88, 0.981], [0.95, 10.631, 8.424], [0.521, 1.44, 11.935], [8.124, 9.731, 6.086]], "Si": [[7.758, 7.466, 2.26], [11.124, 7.445, 2.635], [7.597, 8.818, 11.622], [2.646, 11.322, 7.024], [9.388, 12.834, 12.701], [10.904, 12.189, 7.368], [3.02, 3.362, 9.175], [12.587, 1.482, 2.43], [5.597, 6.91, 2.878], [0.96, 4.207, 5.647], [8.75, 1.782, 10.038], [0.882, 5.202, 11.548], [4.574, 6.64, 10.555], [13.313, 11.9, 4.821], [12.95, 5.493, 9.713], [11.381, 3.091, 7.358], [2.576, 0.165, 6.708], [3.844, 0.989, 4.881], [8.698, 5.638, 1.001], [1.961, 10.865, 4.844], [0.265, 0.221, 6.274], [4.709, 7.64, 0.818], [6.933, 4.37, 8.461], [12.455, 12.718, 2.759], [2.645, 6.654, 11.915], [9.661, 0.497, 1.18], [10.305, 7.287, 0.461], [9.17, 9.238, 13.319], [9.335, 1.825, 7.76], [0.704, 6.672, 8.186], [12.993, 2.359, 5.788], [8.15, 10.25, 8.322], [12.065, 6.996, 12.53], [1.971, 8.79, 11.502], [12.696, 5.752, 5.467]]}}, "structure_relaxed_by_dft": {"cubic_cell_side_angstrom": 13.505, "positions_angstrom": {"Ge": [[7.642, 5.176, 12.401], [5.447, 11.907, 3.578], [0.849, 9.441, 1.533], [4.314, 3.635, 4.987], [4.97, 0.06, 9.757], [6.118, 13.122, 1.259], [4.321, 6.429, 6.84], [3.43, 12.771, 11.58], [6.106, 7.098, 12.418], [2.84, 0.987, 8.881], [4.146, 8.1, 8.641], [2.084, 3.134, 11.444], [4.543, 7.902, 4.801], [5.718, 10.022, 5.419], [2.349, 4.926, 7.548], [4.63, 10.324, 7.637], [3.93, 0.424, 0.158], [1.807, 8.553, 9.156], [3.067, 12.531, 3.6], [6.165, 11.535, 9.026], [3.734, 10.41, 12.143], [1.234, 13.255, 10.521], [5.196, 4.314, 9.946], [2.022, 13.446, 1.63], [6.019, 3.355, 12.094], [6.69, 1.195, 11.081], [8.635, 4.532, 3.262], [6.967, 12.625, 12.45], [6.063, 10.628, 11.304]], "Se": [[9.214, 13.365, 6.307], [7.847, 9.721, 1.672], [13.391, 9.019, 12.578], [12.129, 9.487, 2.762], [13.074, 5.116, 13.373], [12.648, 5.828, 3.187], [5.901, 4.587, 2.954], [10.778, 5.157, 6.632], [10.434, 0.595, 11.054], [8.003, 8.192, 9.462], [9.295, 7.11, 4.105], [2.306, 8.639, 4.092], [7.588, 1.544, 1.71], [13.252, 7.733, 6.469], [11.368, 2.509, 4.131], [7.259, 2.542, 6.9], [1.149, 2.093, 2.32], [0.165, 12.025, 0.846], [3.827, 2.88, 13.279], [11.132, 2.113, 0.687], [11.32, 6.841, 10.433], [8.999, 4.1, 9.635], [2.841, 6.375, 0.685], [12.522, 13.4, 8.185], [6.734, 6.023, 6.923], [10.176, 10.839, 9.004], [2.365, 4.683, 3.898], [10.633, 10.909, 12.774], [12.456, 3.206, 9.413], [5.963, 0.123, 5.18], [11.536, 10.667, 5.707], [10.11, 12.46, 2.748], [4.064, 9.952, 0.997], [0.87, 10.598, 8.401], [0.519, 1.542, 12.051], [8.022, 9.701, 6.06]], "Si": [[7.777, 7.523, 2.354], [11.157, 7.465, 2.658], [7.544, 8.828, 11.633], [2.547, 11.31, 6.993], [9.321, 12.802, 12.631], [10.849, 12.151, 7.274], [3.119, 3.325, 9.241], [12.469, 1.503, 2.437], [5.601, 6.898, 2.88], [0.989, 4.174, 5.668], [8.769, 1.69, 9.903], [0.948, 5.185, 11.559], [4.64, 6.622, 10.579], [13.245, 11.852, 4.762], [12.984, 5.413, 9.727], [11.346, 3.049, 7.378], [2.512, 0.163, 6.697], [3.816, 0.993, 4.864], [8.587, 5.724, 1.033], [1.907, 10.814, 4.802], [0.211, 0.204, 6.199], [4.713, 7.689, 0.82], [7.031, 4.261, 8.384], [12.374, 12.712, 2.714], [2.684, 6.674, 11.907], [9.553, 0.499, 1.132], [10.271, 7.282, 0.508], [9.153, 9.242, 13.313], [9.304, 1.727, 7.64], [0.743, 6.635, 8.2], [12.95, 2.361, 5.777], [8.09, 10.23, 8.314], [12.067, 6.968, 12.576], [1.973, 8.799, 11.491], [12.722, 5.739, 5.491]]}}, "run_times": ["melt and quench on a learned NEP in LAMMPS, and an anneal on PET-MAD-S 1.6, 6 runs (100 atoms): 1,094 to 1,544 s each on 4 vCPUs (AMD EPYC, Intel Xeon).", "r²SCAN+rVV10 relaxation in VASP, 6 runs (100 atoms): 377 to 606 s each on 16 vCPUs (AMD EPYC, Intel Xeon).", "r²SCAN response to a field in VASP, 4 runs (100 atoms): 836 to 1,603 s each on 16 vCPUs (AMD EPYC, Intel Xeon).", "r²SCAN+rVV10 force constants in VASP, 4 runs (100 atoms): 348 to 495 s each on 16 vCPUs (AMD EPYC).", "r²SCAN+rVV10 elastic constants in VASP, 6 runs (100 atoms): 544 to 857 s each on 16 vCPUs (AMD EPYC, Intel Xeon).", "HSE06 levels in VASP, 4 runs (100 atoms): 97 to 169 s each on 16 vCPUs (AMD EPYC, Intel Xeon).", "r²SCAN optical spectrum in VASP, 4 runs (100 atoms): 295 to 584 s each on 16 vCPUs (AMD EPYC, Intel Xeon)."]}